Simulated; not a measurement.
{"series": "The resistance that guests add to the Σ11 (113)[1-10] symmetric tilt boundary of Al3Sc (L12)", "what_changes": "the guest", "about": "These values are gathered from the members' own records, and the series may have further members that aren't given here. A pair of members is compared in the methods that have both. The methods disagree on it if two put it in opposite orders, each by more than any stated margin, and it's otherwise too close to tell if one is within that margin. Signs are counted likewise. A percentage is null where the mean size is within the margin. Agreement between methods doesn't show that they're right.", "quantities": [{"quantity": "the added specific resistance at 0.9 guests per nm², in fΩ m²", "methods_and_checks": [{"for": ["Al in place of Sc", "B as an interstitial", "C as an interstitial", "Cl in place of Al", "Cl in place of Sc", "Cu in place of Al", "Cu in place of Sc", "F as an interstitial", "H as an interstitial", "Mg in place of Al", "Mg in place of Sc", "Mo in place of Al", "Mo in place of Sc", "N as an interstitial", "O as an interstitial", "P in place of Al", "P in place of Sc", "Ru in place of Al", "Ru in place of Sc", "S in place of Al", "S in place of Sc", "Sc in place of Al", "Si in place of Al", "Si in place of Sc", "Ta in place of Al", "Ti in place of Sc", "W in place of Al", "W in place of Sc"], "about": "Landauer transmission from plane-wave DFT, in r²SCAN, PBEsol and LAK (the meta-GGA of Lebeda, Aschebrock and Kümmel), across one flat, ordered boundary that r²SCAN relaxed from potentials' proposals. The resistance leaves out the perfect crystals' ballistic one. We found no usable measurement of what a known amount of an impurity adds to a boundary's resistance. On elemental metals' clean boundaries this method missed its lab check, as in earlier studies, since real polycrystals resisted up to several times as much. The guests are an ordered array, relaxed from the lowest site that a dilute search found."}, {"for": ["Co in place of Al", "Co in place of Sc", "Mn in place of Al", "Mn in place of Sc", "Ti in place of Al"], "about": "The resistance leaves out the perfect crystals' ballistic one. We found no usable measurement of what a known amount of an impurity adds to a boundary's resistance. On elemental metals' clean boundaries this method missed its lab check, as in earlier studies, since real polycrystals resisted up to several times as much. The guests are an ordered array, relaxed from the lowest site that a dilute search found."}], "members": [{"member": "Al in place of Sc", "note": "The clean boundary has 1.74 fΩ m² in r²SCAN. In r²SCAN and PBEsol and LAK this cell or the clean one lacks the second, refined self-consistent run, so their difference is less sure.", "r²SCAN": -0.18, "PBEsol": -0.18, "LAK": -0.19}, {"member": "B as an interstitial", "note": "The clean boundary has 1.74 fΩ m² in r²SCAN. In r²SCAN and PBEsol and LAK this cell or the clean one lacks the second, refined self-consistent run, so their difference is less sure.", "r²SCAN": -0.22, "PBEsol": -0.21, "LAK": -0.23}, {"member": "C as an interstitial", "note": "The clean boundary has 1.74 fΩ m² in r²SCAN. In r²SCAN and PBEsol and LAK this cell or the clean one lacks the second, refined self-consistent run, so their difference is less sure.", "r²SCAN": 0.09, "PBEsol": 0.07, "LAK": 0.1}, {"member": "Cl in place of Al", "note": "The clean boundary has 1.74 fΩ m² in r²SCAN. In r²SCAN and PBEsol and LAK this cell or the clean one lacks the second, refined self-consistent run, so their difference is less sure.", "r²SCAN": 0.06, "PBEsol": 0.04, "LAK": 0.07}, {"member": "Cl in place of Sc", "note": "The clean boundary has 1.74 fΩ m² in r²SCAN. In r²SCAN and PBEsol and LAK this cell or the clean one lacks the second, refined self-consistent run, so their difference is less sure.", "r²SCAN": -0.16, "PBEsol": -0.15, "LAK": -0.17}, {"member": "Co in place of Al", "r²SCAN": 0.03, "PBEsol": 0.11, "LDA": 0.12}, {"member": "Co in place of Sc", "r²SCAN": -0.14, "PBEsol": 0.0, "LDA": 0.0}, {"member": "Cu in place of Al", "note": "The clean boundary has 1.74 fΩ m² in r²SCAN. In r²SCAN the guest hardly binds to this boundary, if at all, so it wouldn't gather there. Its site lies 1.4 Å from the plane. In r²SCAN and PBEsol and LAK this cell or the clean one lacks the second, refined self-consistent run, so their difference is less sure.", "r²SCAN": 0.05, "PBEsol": 0.04, "LAK": 0.05}, {"member": "Cu in place of Sc", "note": "The clean boundary has 1.74 fΩ m² in r²SCAN. In r²SCAN and PBEsol and LAK this cell or the clean one lacks the second, refined self-consistent run, so their difference is less sure.", "r²SCAN": -0.16, "PBEsol": -0.15, "LAK": -0.17}, {"member": "F as an interstitial", "note": "The clean boundary has 1.74 fΩ m² in r²SCAN. In r²SCAN and PBEsol and LAK this cell or the clean one lacks the second, refined self-consistent run, so their difference is less sure.", "r²SCAN": -0.17, "PBEsol": -0.16, "LAK": -0.18}, {"member": "H as an interstitial", "note": "The clean boundary has 1.74 fΩ m² in r²SCAN. In r²SCAN and PBEsol and LAK this cell or the clean one lacks the second, refined self-consistent run, so their difference is less sure.", "r²SCAN": -0.24, "PBEsol": -0.22, "LAK": -0.25}, {"member": "Mg in place of Al", "note": "The clean boundary has 1.74 fΩ m² in r²SCAN. In r²SCAN and PBEsol and LAK this cell or the clean one lacks the second, refined self-consistent run, so their difference is less sure.", "r²SCAN": -0.02, "PBEsol": -0.02, "LAK": -0.03}, {"member": "Mg in place of Sc", "note": "The clean boundary has 1.74 fΩ m² in r²SCAN. In r²SCAN and PBEsol and LAK this cell or the clean one lacks the second, refined self-consistent run, so their difference is less sure.", "r²SCAN": -0.08, "PBEsol": -0.08, "LAK": -0.09}, {"member": "Mn in place of Al", "r²SCAN": -0.12, "PBEsol": -0.06, "LDA": -0.05}, {"member": "Mn in place of Sc", "r²SCAN": -0.05, "PBEsol": 0.0, "LDA": 0.02}, {"member": "Mo in place of Al", "note": "The clean boundary has 1.74 fΩ m² in r²SCAN. In r²SCAN and PBEsol and LAK this cell or the clean one lacks the second, refined self-consistent run, so their difference is less sure.", "r²SCAN": -0.08, "PBEsol": -0.06, "LAK": -0.11}, {"member": "Mo in place of Sc", "note": "The clean boundary has 1.74 fΩ m² in r²SCAN. In r²SCAN and PBEsol and LAK this cell or the clean one lacks the second, refined self-consistent run, so their difference is less sure.", "r²SCAN": 0.03, "PBEsol": 0.04, "LAK": 0.02}, {"member": "N as an interstitial", "note": "The clean boundary has 1.74 fΩ m² in r²SCAN. In r²SCAN and PBEsol and LAK this cell or the clean one lacks the second, refined self-consistent run, so their difference is less sure.", "r²SCAN": 0.13, "PBEsol": 0.13, "LAK": 0.13}, {"member": "O as an interstitial", "note": "The clean boundary has 1.74 fΩ m² in r²SCAN. In r²SCAN and PBEsol and LAK this cell or the clean one lacks the second, refined self-consistent run, so their difference is less sure.", "r²SCAN": 0.0, "PBEsol": -0.01, "LAK": -0.01}, {"member": "P in place of Al", "note": "The clean boundary has 1.74 fΩ m² in r²SCAN. In r²SCAN and PBEsol and LAK this cell or the clean one lacks the second, refined self-consistent run, so their difference is less sure.", "r²SCAN": -0.07, "PBEsol": -0.07, "LAK": -0.07}, {"member": "P in place of Sc", "note": "The clean boundary has 1.74 fΩ m² in r²SCAN. In r²SCAN and PBEsol and LAK this cell or the clean one lacks the second, refined self-consistent run, so their difference is less sure.", "r²SCAN": -0.23, "PBEsol": -0.22, "LAK": -0.24}, {"member": "Ru in place of Al", "note": "The clean boundary has 1.74 fΩ m² in r²SCAN. In r²SCAN the guest hardly binds to this boundary, if at all, so it wouldn't gather there. Its site lies 0.0 Å from the plane. In r²SCAN and PBEsol and LAK this cell or the clean one lacks the second, refined self-consistent run, so their difference is less sure.", "r²SCAN": -0.02, "PBEsol": 0.0, "LAK": -0.04}, {"member": "Ru in place of Sc", "note": "The clean boundary has 1.74 fΩ m² in r²SCAN. In r²SCAN and PBEsol and LAK this cell or the clean one lacks the second, refined self-consistent run, so their difference is less sure.", "r²SCAN": 0.0, "PBEsol": 0.01, "LAK": -0.01}, {"member": "S in place of Al", "note": "The clean boundary has 1.74 fΩ m² in r²SCAN. In r²SCAN and PBEsol and LAK this cell or the clean one lacks the second, refined self-consistent run, so their difference is less sure.", "r²SCAN": 0.06, "PBEsol": 0.05, "LAK": 0.07}, {"member": "S in place of Sc", "note": "The clean boundary has 1.74 fΩ m² in r²SCAN. In r²SCAN and PBEsol and LAK this cell or the clean one lacks the second, refined self-consistent run, so their difference is less sure.", "r²SCAN": 0.06, "PBEsol": 0.09, "LAK": 0.05}, {"member": "Sc in place of Al", "note": "The clean boundary has 1.74 fΩ m² in r²SCAN. In r²SCAN and PBEsol and LAK this cell or the clean one lacks the second, refined self-consistent run, so their difference is less sure.", "r²SCAN": -0.14, "PBEsol": -0.13, "LAK": -0.15}, {"member": "Si in place of Al", "note": "The clean boundary has 1.74 fΩ m² in r²SCAN. In r²SCAN and PBEsol and LAK this cell or the clean one lacks the second, refined self-consistent run, so their difference is less sure.", "r²SCAN": -0.02, "PBEsol": -0.02, "LAK": -0.02}, {"member": "Si in place of Sc", "note": "The clean boundary has 1.74 fΩ m² in r²SCAN. In r²SCAN and PBEsol and LAK this cell or the clean one lacks the second, refined self-consistent run, so their difference is less sure.", "r²SCAN": -0.3, "PBEsol": -0.29, "LAK": -0.31}, {"member": "Ta in place of Al", "note": "The clean boundary has 1.74 fΩ m² in r²SCAN. In r²SCAN and PBEsol and LAK this cell or the clean one lacks the second, refined self-consistent run, so their difference is less sure.", "r²SCAN": -0.15, "PBEsol": -0.11, "LAK": -0.19}, {"member": "Ti in place of Al", "r²SCAN": -0.12, "PBEsol": -0.02, "LDA": 0.0}, {"member": "Ti in place of Sc", "note": "The clean boundary has 1.74 fΩ m² in r²SCAN. In r²SCAN and PBEsol and LAK this cell or the clean one lacks the second, refined self-consistent run, so their difference is less sure.", "r²SCAN": -0.02, "PBEsol": -0.01, "LAK": -0.03}, {"member": "W in place of Al", "note": "The clean boundary has 1.74 fΩ m² in r²SCAN. In r²SCAN and PBEsol and LAK this cell or the clean one lacks the second, refined self-consistent run, so their difference is less sure.", "r²SCAN": -0.08, "PBEsol": -0.05, "LAK": -0.11}, {"member": "W in place of Sc", "note": "The clean boundary has 1.74 fΩ m² in r²SCAN. In r²SCAN and PBEsol and LAK this cell or the clean one lacks the second, refined self-consistent run, so their difference is less sure.", "r²SCAN": 0.02, "PBEsol": 0.03, "LAK": 0.01}], "agreement": {"margin": 0.052, "PBEsol against r²SCAN": {"on_each_member's_sign": {"agree": 17, "disagree": 0, "too_close_to_tell": 16}, "on_each_pair's_order": {"agree": 339, "disagree": 3, "too_close_to_tell": 186}, "mean_difference": 0.0191, "mean_absolute_difference_as_percent_of_the_mean_size": 23.3, "mean_absolute_difference_in_changes_between_members_as_percent_of_their_mean_size": 26.4}, "LAK against r²SCAN": {"on_each_member's_sign": {"agree": 18, "disagree": 0, "too_close_to_tell": 10}, "on_each_pair's_order": {"agree": 293, "disagree": 0, "too_close_to_tell": 85}, "mean_difference": -0.00929, "mean_absolute_difference_as_percent_of_the_mean_size": 11.3, "mean_absolute_difference_in_changes_between_members_as_percent_of_their_mean_size": 8.4}, "LDA against r²SCAN": {"on_each_member's_sign": {"agree": 0, "disagree": 0, "too_close_to_tell": 5}, "on_each_pair's_order": {"agree": 5, "disagree": 0, "too_close_to_tell": 5}, "mean_difference": 0.098, "mean_absolute_difference_as_percent_of_the_mean_size": 106.5, "mean_absolute_difference_in_changes_between_members_as_percent_of_their_mean_size": 46.3}}}, {"quantity": "the added specific resistance at 1.81 guests per nm², in fΩ m²", "methods_and_checks": [{"for": ["Al in place of Sc", "B as an interstitial", "C as an interstitial", "Cl in place of Al", "Cl in place of Sc", "Cu in place of Al", "Cu in place of Sc", "F as an interstitial", "H as an interstitial", "Mg in place of Al", "Mg in place of Sc", "Mo in place of Al", "Mo in place of Sc", "N as an interstitial", "O as an interstitial", "P in place of Al", "P in place of Sc", "Ru in place of Al", "Ru in place of Sc", "S in place of Al", "S in place of Sc", "Sc in place of Al", "Si in place of Al", "Si in place of Sc", "Ta in place of Al", "Ti in place of Sc", "W in place of Al", "W in place of Sc"], "about": "Landauer transmission from plane-wave DFT, in r²SCAN, PBEsol and LAK (the meta-GGA of Lebeda, Aschebrock and Kümmel), across one flat, ordered boundary that r²SCAN relaxed from potentials' proposals. The resistance leaves out the perfect crystals' ballistic one. We found no usable measurement of what a known amount of an impurity adds to a boundary's resistance. On elemental metals' clean boundaries this method missed its lab check, as in earlier studies, since real polycrystals resisted up to several times as much. The guests are an ordered array, relaxed from the lowest site that a dilute search found."}, {"for": ["Co in place of Al", "Co in place of Sc", "Mn in place of Al", "Mn in place of Sc", "Ti in place of Al"], "about": "The resistance leaves out the perfect crystals' ballistic one. We found no usable measurement of what a known amount of an impurity adds to a boundary's resistance. On elemental metals' clean boundaries this method missed its lab check, as in earlier studies, since real polycrystals resisted up to several times as much. The guests are an ordered array, relaxed from the lowest site that a dilute search found."}], "members": [{"member": "Al in place of Sc", "note": "The clean boundary has 1.74 fΩ m² in r²SCAN. In r²SCAN and PBEsol and LAK this cell or the clean one lacks the second, refined self-consistent run, so their difference is less sure.", "r²SCAN": -0.27, "PBEsol": -0.27, "LAK": -0.29}, {"member": "B as an interstitial", "note": "The clean boundary has 1.74 fΩ m² in r²SCAN. In r²SCAN and PBEsol and LAK this cell or the clean one lacks the second, refined self-consistent run, so their difference is less sure.", "r²SCAN": -0.24, "PBEsol": -0.24, "LAK": -0.26}, {"member": "C as an interstitial", "note": "The clean boundary has 1.74 fΩ m² in r²SCAN. In r²SCAN and PBEsol and LAK this cell or the clean one lacks the second, refined self-consistent run, so their difference is less sure.", "r²SCAN": 0.25, "PBEsol": 0.23, "LAK": 0.25}, {"member": "Cl in place of Al", "note": "The clean boundary has 1.74 fΩ m² in r²SCAN. In r²SCAN and PBEsol and LAK this cell or the clean one lacks the second, refined self-consistent run, so their difference is less sure.", "r²SCAN": -0.14, "PBEsol": -0.15, "LAK": -0.15}, {"member": "Cl in place of Sc", "note": "The clean boundary has 1.74 fΩ m² in r²SCAN. In r²SCAN and PBEsol and LAK this cell or the clean one lacks the second, refined self-consistent run, so their difference is less sure.", "r²SCAN": 0.1, "PBEsol": 0.09, "LAK": 0.1}, {"member": "Co in place of Al", "r²SCAN": 0.11, "PBEsol": 0.15, "LDA": 0.16}, {"member": "Co in place of Sc", "r²SCAN": -0.07, "PBEsol": 0.1, "LDA": 0.11}, {"member": "Cu in place of Al", "note": "The clean boundary has 1.74 fΩ m² in r²SCAN. In r²SCAN the guest hardly binds to this boundary, if at all, so it wouldn't gather there. Its site lies 1.4 Å from the plane. In r²SCAN and PBEsol and LAK this cell or the clean one lacks the second, refined self-consistent run, so their difference is less sure.", "r²SCAN": 0.15, "PBEsol": 0.14, "LAK": 0.14}, {"member": "Cu in place of Sc", "note": "The clean boundary has 1.74 fΩ m² in r²SCAN. In r²SCAN and PBEsol and LAK this cell or the clean one lacks the second, refined self-consistent run, so their difference is less sure.", "r²SCAN": -0.2, "PBEsol": -0.16, "LAK": -0.24}, {"member": "F as an interstitial", "note": "The clean boundary has 1.74 fΩ m² in r²SCAN. In r²SCAN and PBEsol and LAK this cell or the clean one lacks the second, refined self-consistent run, so their difference is less sure.", "r²SCAN": -0.26, "PBEsol": -0.24, "LAK": -0.27}, {"member": "H as an interstitial", "note": "The clean boundary has 1.74 fΩ m² in r²SCAN. In r²SCAN and PBEsol and LAK this cell or the clean one lacks the second, refined self-consistent run, so their difference is less sure.", "r²SCAN": -0.41, "PBEsol": -0.4, "LAK": -0.43}, {"member": "Mg in place of Al", "note": "The clean boundary has 1.74 fΩ m² in r²SCAN. In r²SCAN and PBEsol and LAK this cell or the clean one lacks the second, refined self-consistent run, so their difference is less sure.", "r²SCAN": -0.08, "PBEsol": -0.07, "LAK": -0.1}, {"member": "Mg in place of Sc", "note": "The clean boundary has 1.74 fΩ m² in r²SCAN. In r²SCAN and PBEsol and LAK this cell or the clean one lacks the second, refined self-consistent run, so their difference is less sure.", "r²SCAN": -0.15, "PBEsol": -0.13, "LAK": -0.17}, {"member": "Mn in place of Al", "r²SCAN": -0.18, "PBEsol": 0.05, "LDA": 0.09}, {"member": "Mn in place of Sc", "r²SCAN": -0.06, "PBEsol": -0.03, "LDA": -0.02}, {"member": "Mo in place of Al", "note": "The clean boundary has 1.74 fΩ m² in r²SCAN. In r²SCAN and PBEsol and LAK this cell or the clean one lacks the second, refined self-consistent run, so their difference is less sure.", "r²SCAN": -0.1, "PBEsol": -0.11, "LAK": -0.09}, {"member": "Mo in place of Sc", "note": "The clean boundary has 1.74 fΩ m² in r²SCAN. In r²SCAN and PBEsol and LAK this cell or the clean one lacks the second, refined self-consistent run, so their difference is less sure.", "r²SCAN": -0.12, "PBEsol": -0.1, "LAK": -0.13}, {"member": "N as an interstitial", "note": "The clean boundary has 1.74 fΩ m² in r²SCAN. In r²SCAN and PBEsol and LAK this cell or the clean one lacks the second, refined self-consistent run, so their difference is less sure.", "r²SCAN": -0.02, "PBEsol": 0.0, "LAK": -0.03}, {"member": "O as an interstitial", "note": "The clean boundary has 1.74 fΩ m² in r²SCAN. In r²SCAN and PBEsol and LAK this cell or the clean one lacks the second, refined self-consistent run, so their difference is less sure.", "r²SCAN": 0.0, "PBEsol": -0.03, "LAK": 0.0}, {"member": "P in place of Al", "note": "The clean boundary has 1.74 fΩ m² in r²SCAN. In r²SCAN and PBEsol and LAK this cell or the clean one lacks the second, refined self-consistent run, so their difference is less sure.", "r²SCAN": -0.04, "PBEsol": -0.05, "LAK": -0.05}, {"member": "P in place of Sc", "note": "The clean boundary has 1.74 fΩ m² in r²SCAN. From its start at the searched site the grains slid by 0.2 Å, and neighbours' distances changed by up to 1.3 Å. So the boundary has changed its form, and the added resistance includes that. In r²SCAN and PBEsol and LAK this cell or the clean one lacks the second, refined self-consistent run, so their difference is less sure.", "r²SCAN": -0.3, "PBEsol": -0.31, "LAK": -0.3}, {"member": "Ru in place of Al", "note": "The clean boundary has 1.74 fΩ m² in r²SCAN. In r²SCAN the guest hardly binds to this boundary, if at all, so it wouldn't gather there. Its site lies 0.0 Å from the plane. The methods differ by more than twofold on what the guest adds, so its size is unsettled. In r²SCAN and PBEsol and LAK this cell or the clean one lacks the second, refined self-consistent run, so their difference is less sure.", "r²SCAN": 0.04, "PBEsol": 0.1, "LAK": 0.0}, {"member": "Ru in place of Sc", "note": "The clean boundary has 1.74 fΩ m² in r²SCAN. In r²SCAN and PBEsol and LAK this cell or the clean one lacks the second, refined self-consistent run, so their difference is less sure.", "r²SCAN": 0.27, "PBEsol": 0.26, "LAK": 0.26}, {"member": "S in place of Al", "note": "The clean boundary has 1.74 fΩ m² in r²SCAN. In r²SCAN and PBEsol and LAK this cell or the clean one lacks the second, refined self-consistent run, so their difference is less sure.", "r²SCAN": 0.05, "PBEsol": 0.02, "LAK": 0.08}, {"member": "S in place of Sc", "note": "The clean boundary has 1.74 fΩ m² in r²SCAN. In r²SCAN and PBEsol and LAK this cell or the clean one lacks the second, refined self-consistent run, so their difference is less sure.", "r²SCAN": 0.21, "PBEsol": 0.17, "LAK": 0.21}, {"member": "Sc in place of Al", "note": "The clean boundary has 1.74 fΩ m² in r²SCAN. In r²SCAN and PBEsol and LAK this cell or the clean one lacks the second, refined self-consistent run, so their difference is less sure.", "r²SCAN": -0.1, "PBEsol": -0.09, "LAK": -0.11}, {"member": "Si in place of Al", "note": "The clean boundary has 1.74 fΩ m² in r²SCAN. In r²SCAN and PBEsol and LAK this cell or the clean one lacks the second, refined self-consistent run, so their difference is less sure.", "r²SCAN": -0.01, "PBEsol": -0.01, "LAK": -0.01}, {"member": "Si in place of Sc", "note": "The clean boundary has 1.74 fΩ m² in r²SCAN. From its start at the searched site the grains slid by 0.2 Å, and neighbours' distances changed by up to 1.3 Å. So the boundary has changed its form, and the added resistance includes that. In r²SCAN and PBEsol and LAK this cell or the clean one lacks the second, refined self-consistent run, so their difference is less sure.", "r²SCAN": -0.24, "PBEsol": -0.24, "LAK": -0.25}, {"member": "Ta in place of Al", "note": "The clean boundary has 1.74 fΩ m² in r²SCAN. In r²SCAN and PBEsol and LAK this cell or the clean one lacks the second, refined self-consistent run, so their difference is less sure.", "r²SCAN": 0.02, "PBEsol": 0.02, "LAK": 0.0}, {"member": "Ti in place of Al", "r²SCAN": -0.22, "PBEsol": -0.05, "LDA": 0.09}, {"member": "Ti in place of Sc", "note": "The clean boundary has 1.74 fΩ m² in r²SCAN. In r²SCAN and PBEsol and LAK this cell or the clean one lacks the second, refined self-consistent run, so their difference is less sure.", "r²SCAN": -0.06, "PBEsol": -0.03, "LAK": -0.07}, {"member": "W in place of Al", "note": "The clean boundary has 1.74 fΩ m² in r²SCAN. In r²SCAN and PBEsol and LAK this cell or the clean one lacks the second, refined self-consistent run, so their difference is less sure.", "r²SCAN": -0.13, "PBEsol": -0.14, "LAK": -0.14}, {"member": "W in place of Sc", "note": "The clean boundary has 1.74 fΩ m² in r²SCAN. In r²SCAN and PBEsol and LAK this cell or the clean one lacks the second, refined self-consistent run, so their difference is less sure.", "r²SCAN": -0.17, "PBEsol": -0.15, "LAK": -0.2}], "agreement": {"margin": 0.052, "PBEsol against r²SCAN": {"on_each_member's_sign": {"agree": 21, "disagree": 1, "too_close_to_tell": 11}, "on_each_pair's_order": {"agree": 382, "disagree": 17, "too_close_to_tell": 129}, "mean_difference": 0.0212, "mean_absolute_difference_as_percent_of_the_mean_size": 23.1, "mean_absolute_difference_in_changes_between_members_as_percent_of_their_mean_size": 28.6}, "LAK against r²SCAN": {"on_each_member's_sign": {"agree": 21, "disagree": 0, "too_close_to_tell": 7}, "on_each_pair's_order": {"agree": 306, "disagree": 0, "too_close_to_tell": 72}, "mean_difference": -0.0107, "mean_absolute_difference_as_percent_of_the_mean_size": 9.2, "mean_absolute_difference_in_changes_between_members_as_percent_of_their_mean_size": 7.7}, "LDA against r²SCAN": {"on_each_member's_sign": {"agree": 1, "disagree": 3, "too_close_to_tell": 1}, "on_each_pair's_order": {"agree": 3, "disagree": 2, "too_close_to_tell": 5}, "mean_difference": 0.17, "mean_absolute_difference_as_percent_of_the_mean_size": 132.8, "mean_absolute_difference_in_changes_between_members_as_percent_of_their_mean_size": 97.4}}}]}